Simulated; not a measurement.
{"formula": "TiFe2Pt9", "space_group": "P4/mmm", "property": "band gap", "method": {"name": "HSE06, without phonons or spin–orbit coupling", "program": "dft", "known_error": "In our tests HSE06 closed several narrow gaps, of up to 0.3 eV, and an optical one of 0.75 eV. A zero can also be false where the real crystal has a lower symmetry."}, "notes": ["The remaining notes are on the crystal's structure and ground state.", "r²SCAN can give a metal moments that are too large, or that the real one lacks, and can choose the wrong order."], "values": {"band_gap_eV": 0.0}, "structure": {"cell": {"a": 3.894, "c": 11.695}, "sites": [["Ti", "1a", 0, 0, 0], ["Fe", "2g", 0, 0, 0.3375], ["Pt", "1c", 0.5, 0.5, 0], ["Pt", "2e", 0, 0.5, 0.5], ["Pt", "2h", 0.5, 0.5, 0.3332], ["Pt", "4i", 0, 0.5, 0.1661]], "relaxed_in": "r²SCAN", "starting_structure": "a calculated one from the Alexandria database"}, "ground_state": {"method": "r²SCAN", "program": "dft", "energy_above_hull_meV_per_atom": 0, "band_gap_eV": 0.0, "band_gap_with_spin_orbit_eV": 0.0, "magnetic_order": "antiferromagnetic"}, "run_times": {"this_property": ["HSE06 single point with band energies (24 atoms, 56 k-points, bands at 11 k-points, spin-polarised): 2.6 min on 32 vCPUs (AMD EPYC).", "HSE06 single point (24 atoms, 56 k-points, spin-polarised): 41 min on 16 vCPUs (AMD EPYC).", "Together these used 12 vCPU-hours."]}}